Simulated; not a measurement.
{"formula": "HfFe2", "space_group": "Fd-3m", "property": "optical response and colour of a metal", "method": {"name": "r²SCAN", "program": "dft", "known_error": "In our tests on 21 metals, its reflectance near 633 nm missed the measured one by 4 percentage points in the median, but by 19 to 28 in copper, TiN and AuAl₂, and in an earlier test by 38 in VN."}, "notes": ["The spectrum is that of independent particles, without local fields or spin–orbit coupling. The free electrons' damping isn't calculated, but taken as 0.1 eV. The transitions between bands are smeared by 0.1 eV, and their lifetimes, which would smooth peaks and dips, are left out.", "A reflectance is a flat surface's at normal incidence, and the colour is that of its mirror reflection in daylight. They and ε are means over polarisations. The film is free-standing and has that mean ε, and the sunlight is AM1.5G. The sphere is far smaller than the wavelength, and a value for a range is a mean over photon energy.", "These are the figures of the magnetic order that is given, and can change much with that order. The plasma energy and colour can be far off if the moments are false.", "The lowest plasmon is taken as the first energy at which ε₁ rises through zero with an ε₂ under 2, or under 5 if that zero is sharp. The strongest peak of energy loss can lie far higher. Over 8 eV ε₁ often grazes zero, so the plasmon can be many eV wide, and another zero could have counted. Its energy hasn't been tested against measurement.", "The remaining notes are on the crystal's structure and ground state.", "r²SCAN can give a metal moments that are too large, or that the real one lacks, and can choose the wrong order."], "structure": {"origin_choice": 2, "cell": {"a": 7.031}, "sites": [["Hf", "8a", 0.125, 0.125, 0.125], ["Fe", "16d", 0.5, 0.5, 0.5]], "relaxed_in": "r²SCAN", "starting_structure": "a calculated one from the Materials Project"}, "values": {"unscreened_plasma_energy_of_free_electrons_eV": 3.93, "lowest_plasmon_eV": 18.74, "interband_onset_eV": null, "reflectance_percent": {"450 nm": 57, "550 nm": 62, "633 nm": 60, "650 nm": 60}, "permittivity_at_633_nm": {"ε1": 2.3, "ε2": 32}, "interband_ε2": {"0.5 eV": 17, "0.75 eV": 32, "1 eV": 37, "1.25 eV": 32, "1.5 eV": 33, "2 eV": 31, "3 eV": 14, "5 eV": 7.8}, "colour_CIELAB": {"L*": 82, "a*": -3, "b*": 3, "C*": 5}, "sunlight_absorbed_by_an_opaque_piece_percent": 41, "daylight_through_a_10_nm_film_percent": 15, "absorption_of_a_small_sphere_in_water_um2_per_um3": {"400 to 700 nm": 13, "700 to 1350 nm": 3.6}, "mean_interband_ε2_from_800_to_2500_nm": 32}, "ground_state": {"method": "r²SCAN", "program": "dft", "energy_above_hull_meV_per_atom": 0, "magnetic_order": "ferrimagnetic"}, "notes_on_the_results": {"notes": ["The mean ε₁ first rises through zero at 0.55 eV, but with an ε₂ of 28 that is too damped to count as a plasmon. The lowest zero that is sharp, or has little loss, is the plasmon at 18.74 eV.", "Up to 8 eV, the mean ε₂ of the transitions between bands has a local peak of 40 at 0.9 eV. It is already over 1 at 0.3 eV, the lowest energy that is looked at, so no onset is given. A clear window, in which it stays under 1 just above the plasmon, is looked for only where the plasmon lies under 5 eV.", "The absorption of a small sphere of it in water has no strong, clear peak between 0.5 and 5 eV, but rises to 67 μm² per μm³ by 5 eV. The sphere's plasmon needs ε₁ near −3.5 and a small ε₂."]}, "run_times": {"this_property": ["r²SCAN single point with independent-particle optics (6 atoms, 1,024 k-points, 58 empty bands, spin-polarised): 14 min on 4 vCPUs (AMD EPYC)."]}}